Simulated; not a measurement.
{"material": "amorphous Ti₇₅Si₁₃W₁₂ oxide", "family": "optical oxide films and glasses", "design": {"base": "Ti", "second": "W", "second_percent": 12, "third": "Si", "third_percent": 13, "fourth": null, "fourth_percent": 0}, "nominal_atomic_percent": {"O": 67.95, "Si": 4.17, "Ti": 24.04, "W": 3.85}, "method": "One cell of this glass, which learned potentials quenched from the melt and DFT then relaxed. One cell's values scatter about the glass's. Springs kept the hot anions from pairing. So fast a quench leaves more disorder than a real glass has, and the composition may really crystallise or unmix. VASP then calculated the cells in r²SCAN+rVV10 at one k-point, without spin. A cell counts as relaxed if no force is over 0.15 eV/Å. A learned potential proposes how the ions follow a strain or a field, and directions in which it slides are pinned. That can leave one cell's modulus a fifth too high. The moduli are Voigt's averages, an upper bound. Neighbours are counted within 1.32 times the cation's usual distance to its three nearest anions, and their means are over the cations. The mean bond length averages each kind of bond's median. The formation energy is from the elements' crystals and molecules, whose runs had their own cutoff and k-meshes, with no correction. The electrons' responses are plain r²SCAN's. The spectrum is of independent electrons on a finer mesh, with the empty bands raised by HSE06's shift. Tauc's line is fitted where α is 30,000 to 200,000 per cm, and no gap is given where it ends well below the cells' lowest transitions. The index is at 633 nm, from ε∞ in a finite field, with that spectrum's dispersion.", "check_against_measurements": {"summary": "Against measurements on dense films and bulk glasses of oxides and oxynitrides, this method's mean error, and its root-mean-square error in a change, were: density 1% low and 5% (45 cases); Young's modulus 18% low and 21% (29 cases); index 1% high and 3% (34 cases); dielectric constant κ 3% low and 37% (76 cases); Tauc gap 13% low and 23% (31 cases, and 1 with no value). Over amorphous materials of all sorts, they were 1% high and 2% for 50 bond lengths, and 1% high and 13% for 53 coordination numbers. No formation energy or thermal conductivity was compared.", "properties": {"density": {"bar": "met", "least_change_taken_as_resolved": "12%"}, "Young's modulus": {"bar": "missed, with an error in a change of 21% (23% among films), against a bar of 11% and 64% for predicting no change", "least_change_taken_as_resolved": "26%"}, "refractive index": {"bar": "missed, with an error in a change of 4.1% among films, against a bar of 3.5% and 19% for predicting no change", "least_change_taken_as_resolved": "7%"}, "dielectric constant κ": {"bar": "missed, with an error in a change of 37% (45% among films), against a bar of 15% and 90% for predicting no change", "least_change_taken_as_resolved": "57%"}, "Tauc gap": {"bar": "missed, with an error in a change of 23%, against a bar of 9% and 39% for predicting no change", "least_change_taken_as_resolved": "26%"}, "mean bond length": {"bar": "missed, with an error in a change of 2.7% among films, against a bar of 2% and 22% for predicting no change", "least_change_taken_as_resolved": "4%"}, "mean coordination number": {"bar": "missed, with an error in a change of 13% (15% among films), against a bar of 10% and 69% for predicting no change", "least_change_taken_as_resolved": "17%"}}}, "atoms_in_the_cell": {"O": 68, "Si": 4, "Ti": 24, "W": 4}, "density_g_per_cm3": 3.879, "youngs_modulus_gpa": 64.983, "mean_coordination": 4.938, "mean_bond_length_angstrom": 1.858, "formation_energy_ev_per_atom": -3.05, "static_dielectric_constant": 16.899, "refractive_index": 2.121, "tauc_gap_ev": 4.226, "bulk_modulus_gpa": 55.178, "shear_modulus_gpa": 24.922, "electronic_dielectric_constant": 4.259, "hse06_gap_between_levels_at_gamma_ev": 4.088, "failures": [], "structure_from_the_learned_potential": {"cubic_cell_side_angstrom": 10.95, "positions_angstrom": {"O": [[3.139, 7.218, 2.616], [4.182, 5.829, 8.672], [7.915, 4.602, 5.224], [3.444, 1.843, 4.59], [8.81, 6.923, 0.063], [3.702, 2.353, 1.831], [10.758, 4.202, 5.034], [3.222, 10.559, 10.276], [9.457, 1.666, 4.464], [5.466, 6.695, 1.081], [5.434, 0.369, 0.916], [4.117, 8.952, 0.937], [2.502, 8.953, 4.351], [7.735, 10.529, 1.969], [6.703, 6.263, 9.562], [5.559, 9.19, 7.005], [0.064, 7.182, 9.44], [0.853, 9.384, 6.502], [10.68, 3.116, 10.015], [3.976, 2.628, 7.785], [6.786, 4.963, 2.678], [3.147, 10.588, 7.395], [5.541, 6.528, 3.911], [5.955, 0.863, 3.451], [2.166, 8.434, 8.636], [2.481, 4.429, 1.67], [9.996, 3.164, 1.616], [1.095, 2.035, 3.342], [1.854, 1.575, 8.435], [0.09, 10.431, 8.602], [10.369, 0.557, 1.838], [5.934, 1.109, 6.338], [5.297, 5.224, 6.412], [9.164, 2.653, 7.326], [5.462, 0.065, 8.916], [3.916, 1.954, 10.334], [4.911, 4.504, 10.863], [7.962, 4.48, 0.155], [6.841, 9.114, 10.872], [9.028, 5.261, 8.847], [9.359, 1.072, 10.464], [2.422, 4.47, 4.301], [1.254, 8.722, 0.47], [5.543, 3.509, 4.44], [2.346, 4.044, 9.747], [8.055, 10.66, 8.297], [7.4, 7.678, 2.477], [9.836, 8.279, 1.996], [2.984, 6.712, 10.895], [3.672, 7.355, 6.58], [9.63, 7.776, 4.648], [7.352, 2.244, 1.766], [0.09, 9.943, 4.056], [9.233, 5.269, 2.754], [0.546, 1.247, 6.048], [0.334, 6.331, 1.323], [7.206, 6.973, 5.916], [9.473, 9.317, 10.723], [0.819, 6.65, 3.986], [2.868, 10.706, 2.333], [9.416, 8.163, 7.473], [4.582, 8.403, 9.418], [5.115, 9.224, 3.507], [0.768, 6.866, 6.484], [2.665, 4.913, 6.794], [7.78, 9.812, 5.802], [0.517, 3.854, 7.414], [1.476, 1.598, 0.503]], "Si": [[3.959, 5.85, 7.11], [8.139, 5.787, 10.102], [6.641, 0.793, 1.988], [6.269, 6.531, 2.428]], "Ti": [[10.776, 0.724, 3.606], [10.169, 6.698, 2.931], [2.304, 3.451, 8.105], [5.33, 9.893, 10.523], [1.27, 0.17, 7.33], [3.923, 8.803, 7.661], [1.194, 5.253, 5.373], [10.212, 2.608, 5.826], [2.715, 8.598, 10.444], [9.425, 10.534, 9.402], [9.999, 3.779, 8.496], [3.246, 0.798, 0.854], [2.617, 2.936, 3.337], [3.481, 3.582, 0.222], [8.151, 3.922, 1.813], [5.027, 6.254, 10.25], [0.465, 7.977, 7.85], [10.567, 7.747, 0.152], [0.843, 8.517, 4.878], [6.567, 10.649, 7.25], [3.819, 1.079, 8.665], [5.205, 1.734, 4.799], [8.138, 8.893, 1.298], [2.173, 6.194, 1.483]], "W": [[6.302, 5.087, 4.888], [3.593, 9.026, 2.795], [10.632, 1.907, 0.55], [8.459, 8.178, 5.954]]}}, "structure_relaxed_by_dft": {"cubic_cell_side_angstrom": 10.971, "positions_angstrom": {"O": [[3.108, 7.244, 2.589], [4.193, 5.828, 8.684], [7.95, 4.63, 5.217], [3.45, 1.865, 4.606], [8.848, 6.924, 0.063], [3.72, 2.352, 1.825], [10.862, 4.207, 5.075], [3.232, 10.59, 10.281], [9.525, 1.702, 4.484], [5.444, 6.697, 1.103], [5.445, 0.357, 0.921], [4.097, 8.974, 0.909], [2.522, 8.983, 4.351], [7.734, 10.552, 2.007], [6.706, 6.298, 9.618], [5.565, 9.204, 7.007], [0.079, 7.204, 9.458], [0.859, 9.393, 6.51], [10.684, 3.129, 10.065], [3.963, 2.624, 7.78], [6.812, 4.982, 2.707], [3.16, 10.609, 7.399], [5.546, 6.549, 3.919], [5.934, 0.875, 3.474], [2.162, 8.491, 8.64], [2.479, 4.429, 1.63], [10.012, 3.152, 1.642], [1.116, 2.046, 3.338], [1.871, 1.553, 8.489], [0.067, 10.445, 8.618], [10.383, 0.537, 1.826], [5.924, 1.109, 6.385], [5.304, 5.235, 6.416], [9.183, 2.634, 7.34], [5.459, 0.037, 8.938], [3.941, 1.949, 10.353], [4.907, 4.525, 10.873], [7.972, 4.486, 0.174], [6.862, 9.124, 10.909], [9.022, 5.267, 8.866], [9.386, 1.062, 10.478], [2.477, 4.514, 4.247], [1.234, 8.782, 0.464], [5.568, 3.513, 4.457], [2.349, 4.046, 9.76], [8.031, 10.627, 8.366], [7.417, 7.684, 2.462], [9.859, 8.302, 2.002], [2.974, 6.754, 10.885], [3.661, 7.356, 6.606], [9.645, 7.814, 4.636], [7.352, 2.247, 1.785], [0.109, 9.994, 4.066], [9.259, 5.288, 2.732], [0.58, 1.25, 6.105], [0.344, 6.374, 1.328], [7.217, 6.993, 5.92], [9.487, 9.332, 10.767], [0.822, 6.703, 3.995], [2.871, 10.739, 2.341], [9.442, 8.171, 7.481], [4.582, 8.411, 9.435], [5.137, 9.231, 3.463], [0.78, 6.849, 6.519], [2.66, 4.903, 6.793], [7.81, 9.847, 5.829], [0.493, 3.79, 7.49], [1.491, 1.597, 0.512]], "Si": [[3.962, 5.841, 7.121], [8.145, 5.789, 10.134], [6.635, 0.796, 2.011], [6.275, 6.541, 2.436]], "Ti": [[10.8, 0.752, 3.582], [10.186, 6.727, 2.93], [2.293, 3.435, 8.123], [5.349, 9.903, 10.541], [1.281, 0.148, 7.373], [3.927, 8.811, 7.677], [1.253, 5.304, 5.321], [10.285, 2.615, 5.876], [2.687, 8.642, 10.453], [9.431, 10.539, 9.437], [9.984, 3.763, 8.537], [3.256, 0.79, 0.851], [2.653, 2.941, 3.33], [3.49, 3.58, 0.205], [8.177, 3.923, 1.836], [5.017, 6.287, 10.273], [0.461, 7.979, 7.848], [10.583, 7.76, 0.142], [0.853, 8.566, 4.866], [6.58, 10.653, 7.256], [3.831, 1.072, 8.68], [5.213, 1.749, 4.836], [8.152, 8.928, 1.318], [2.181, 6.197, 1.445]], "W": [[6.327, 5.109, 4.891], [3.593, 9.049, 2.779], [10.66, 1.906, 0.554], [8.48, 8.198, 5.957]]}}, "run_times": ["melt and quench on the learned potential PET-MAD-S 1.6 (with VASP's single points, to correct its pressure), 6 runs (99 to 100 atoms): 3,872 to 6,516 s each on 4 vCPUs (AMD EPYC, Intel Xeon).", "r²SCAN+rVV10 relaxation in VASP, 6 runs (99 to 100 atoms): 1,104 to 3,729 s each on 16 vCPUs (AMD EPYC, Intel Xeon).", "r²SCAN response to a field in VASP, 4 runs (100 atoms): 1,326 to 3,107 s each on 16 vCPUs (AMD EPYC, Intel Xeon).", "r²SCAN response to a field in VASP (again, by damped steps, as the Born charges had missed their sum rule), 3 runs (100 atoms): 3,555 to 5,144 s each on 16 vCPUs (AMD EPYC).", "r²SCAN+rVV10 force constants in VASP, 4 runs (100 atoms): 636 to 815 s each on 16 vCPUs (AMD EPYC, Intel Xeon).", "r²SCAN+rVV10 elastic constants in VASP, 6 runs (99 to 100 atoms): 1,139 to 2,116 s each on 16 vCPUs (AMD EPYC, Intel Xeon).", "HSE06 levels in VASP, 4 runs (100 atoms): 197 to 305 s each on 16 vCPUs (AMD EPYC, Intel Xeon).", "r²SCAN optical spectrum in VASP, 4 runs (100 atoms): 639 to 782 s each on 16 vCPUs (AMD EPYC, Intel Xeon)."]}